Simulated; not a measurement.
{"formula": "Ba2GeO4", "space_group": "Pna2_1", "property": "spin–orbit splittings at the band edges", "method": {"name": "r²SCAN with spin–orbit coupling", "program": "dft", "known_error": "In our tests on 11 semiconductors with no atom heavier than tellurium, r²SCAN's split-off energies were typically 5% under the measured ones (in Carrier and Wei, arXiv:cond-mat/0403409), while its gaps are usually too narrow, and its spin splittings have had only one test against measurement (Sakano et al., arXiv:1205.3005)."}, "notes": ["The bands, and so the gap, were made self-consistent with spin–orbit coupling, with no atom moved.", "The remaining notes are on the crystal's structure and ground state.", "The gap in r²SCAN is typically 20 to 30% too narrow, by our tests."], "structure": {"cell": {"a": 15.185, "b": 6.017, "c": 10.447}, "sites": [["Ba", "4a", 0.046, 0.2349, 0], ["Ba", "4a", 0.1251, 0.7341, 0.226], ["Ba", "4a", 0.1252, 0.2274, 0.6211], ["Ba", "4a", 0.2044, 0.7304, 0.8414], ["Ge", "4a", 0.0149, 0.2604, 0.343], ["Ge", "4a", 0.2351, 0.7396, 0.5062], ["O", "4a", 0.0149, 0.9773, 0.7562], ["O", "4a", 0.0319, 0.4995, 0.7736], ["O", "4a", 0.0356, 0.7666, 0.9957], ["O", "4a", 0.1215, 0.7827, 0.4935], ["O", "4a", 0.129, 0.2927, 0.354], ["O", "4a", 0.2134, 0.1891, 0.8563], ["O", "4a", 0.2169, 0.4891, 0.0619], ["O", "4a", 0.2375, 0.0217, 0.1106]], "relaxed_in": "r²SCAN", "starting_structure": "a calculated one from the Materials Project"}, "values": {"r²SCAN_gap_without_the_coupling_eV": 4.88, "r²SCAN_gap_with_the_coupling_eV": 4.88, "valence_top_at": "Γ", "conduction_bottom_at": "Γ", "valence_spin_splitting_meV": 6, "valence_spin_splitting_coefficient_α_eV_Å": "under 0.05", "conduction_spin_splitting_meV": 0, "conduction_spin_splitting_coefficient_α_eV_Å": "under 0.05"}, "ground_state": {"method": "r²SCAN", "program": "dft", "energy_above_hull_meV_per_atom": 0, "magnetic_order": "none"}, "notes_on_the_results": {"notes": ["Without the coupling, neither edge is a threefold level that lies clear of the other bands, so no split-off energy is given.", "Spins at the valence edge: the band's two branches lie 5.7 meV apart. The edge lies 0.087 Å⁻¹ from Γ, where time reversal makes them meet, and under 1 meV higher than the band there. Near Γ they have no splitting that is linear in k, or one with a coefficient under 0.05 eV Å. The fit gives about 0.035, which is too small to be resolved here.", "Spins at the conduction edge: the band's two branches lie within 1 meV of each other. Near Γ they have no splitting that is linear in k, or one with a coefficient under 0.05 eV Å. The fit gives about 0.009, which is too small to be resolved here."]}, "run_times": {"this_property": ["r²SCAN+SOC single point with band energies (56 atoms, 12 k-points, with a search for the band edges over many further k-points): 23 min on 16 vCPUs (Intel Xeon)."]}}